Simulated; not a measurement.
{"formula": "CaYIr", "space_group": "F-43m", "property": "optical response and colour of a metal", "method": {"name": "r²SCAN", "program": "dft", "known_error": "In our tests on 21 metals, its reflectance near 633 nm missed the measured one by 4 percentage points in the median, but by 19 to 28 in copper, TiN and AuAl₂, and in an earlier test by 38 in VN."}, "notes": ["The spectrum is that of independent particles, without local fields or spin–orbit coupling. The free electrons' damping isn't calculated, but taken as 0.1 eV. The transitions between bands are smeared by 0.1 eV, and their lifetimes, which would smooth peaks and dips, are left out.", "A reflectance is a flat surface's at normal incidence, and the colour is that of its mirror reflection in daylight. They and ε are means over polarisations. The film is free-standing and has that mean ε, and the sunlight is AM1.5G. The sphere is far smaller than the wavelength, and a value for a range is a mean over photon energy. The dip is the lowest clear local minimum from 390 to 750 nm, and its place is only rough.", "The remaining notes are on the crystal's structure and ground state.", "The ground state's two gaps alone don't show whether spin–orbit coupling has inverted the bands."], "caution": "Some of these results are doubtful; see the notes after them.", "values": {"unscreened_plasma_energy_of_free_electrons_eV": null, "lowest_plasmon_eV": null, "interband_onset_eV": null, "reflectance_percent": {"450 nm": 36, "550 nm": 43, "633 nm": 62, "650 nm": 64}, "permittivity_at_633_nm": {"ε1": -7.8, "ε2": 11}, "dip_in_reflectance": {"wavelength_nm": 490, "reflectance_percent": 29}, "interband_ε2": {"0.5 eV": 49, "0.75 eV": 34, "1 eV": 30, "1.25 eV": 32, "1.5 eV": 33, "2 eV": 10, "3 eV": 11, "5 eV": 9.8}, "plasmonic_quality_−ε1/ε2_at_633_nm": 0.71, "colour_CIELAB": {"L*": 73, "a*": 17, "b*": 11, "C*": 20}, "sunlight_absorbed_by_an_opaque_piece_percent": 46, "daylight_through_a_10_nm_film_percent": 48, "absorption_of_a_small_sphere_in_water_um2_per_um3": {"400 to 700 nm": 22, "700 to 1350 nm": 4.5}, "mean_interband_ε2_from_800_to_2500_nm": 34}, "structure": {"cell": {"a": 6.785}, "sites": [["Ca", "4a", 0, 0, 0], ["Y", "4b", 0.5, 0.5, 0.5], ["Ir", "4c", 0.25, 0.25, 0.25]], "relaxed_in": "r²SCAN", "starting_structure": "a calculated one from the Open Quantum Materials Database"}, "ground_state": {"method": "r²SCAN", "program": "dft", "energy_above_hull_meV_per_atom": 83, "magnetic_order": "none"}, "notes_on_the_results": {"notes": ["In this method it is a semimetal, whose few free carriers depend on how the Fermi level is smeared. Their plasma energy comes out about 1.4 eV, which is too rough to count as a value, and the plasmon gets none either.", "Up to 8 eV, the mean ε₂ of the transitions between bands has local peaks of 14 at 3.3 eV, 9.9 at 5.0 eV and 7.0 at 6.5 eV. It is already over 1 at 0.3 eV, the lowest energy that is looked at, so no onset is given.", "Between 0.5 and 5 eV, a small sphere of it in water absorbs with its most prominent peak at 3.84 eV, where its cross-section for each volume is 66 μm² per μm³ and ε is −1.2 + 5.3i. The sphere's plasmon needs ε₁ near −3.5 and a small ε₂.", "The remaining notes are on the crystal's structure and ground state.", "The ground state's bands, in r²SCAN, touch or overlap only slightly, and that functional can close a real gap."]}, "run_times": {"this_property": ["r²SCAN single point with independent-particle optics (3 atoms, 9×9×9 k-mesh, 57 bands, k·p interpolation between the k-points): 28 s on 4 vCPUs (Intel Xeon)."]}}